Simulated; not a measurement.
{"material": "amorphous Hf₅₈Zr₂₃La₁₉ oxide", "nominal_atomic_percent": {"Hf": 19.97, "La": 6.54, "O": 65.58, "Zr": 7.92}, "how_its_cells_were_made": "The learned potential PET-MAD-S 1.6 cooled 6 melts of about 100 atoms (starting temperature 4300 to 4500 K) at 94 to 99 K/ps, with its pressure corrected to DFT's, to 45% of their starting temperature, and then to 300 K in a few ps. VASP, in r²SCAN+rVV10 without spin, then relaxed each glass's atoms and volume at 0 K. Springs kept the hot anions from pairing. So fast a quench leaves more disorder than a real glass has, and the composition may really crystallise or unmix.", "cell": "Number 6 of 6. One cell's values scatter about the glass's.", "atoms_in_the_cell": {"Hf": 20, "La": 6, "O": 65, "Zr": 8}, "structure": {"method": "A learned potential's quench, last relaxed in r²SCAN+rVV10 by our DFT code.", "cubic_cell_side_angstrom": 11.041, "positions_angstrom": {"Hf": [[7.2, 5.93, 0.79], [10.23, 6.98, 5.35], [8.27, 8.62, 7.39], [9.78, 4.12, 0.38], [4.61, 6.38, 3.89], [1.44, 1.39, 3.5], [0.89, 6.23, 2.58], [7.17, 1.84, 0.49], [3.84, 1.68, 5.44], [9.45, 0.84, 2.68], [6.23, 9.01, 10.35], [7.76, 5.24, 3.89], [10.11, 3.57, 5.12], [4.37, 6.21, 9.84], [0.34, 9.43, 2.62], [6.84, 1.57, 4.41], [3.41, 3.35, 8.81], [5.63, 6.65, 6.96], [7.29, 4.11, 8.99], [3.79, 8.07, 1.38]], "La": [[2.31, 4.93, 6.05], [4.43, 0.23, 2.21], [11.02, 6.12, 8.65], [7.47, 9.04, 3.91], [3.94, 3.76, 1.84], [2.29, 8.9, 5.91]], "O": [[8.6, 4.88, 2.08], [0.93, 10.68, 6.87], [0.74, 8.0, 4.01], [6.71, 8.32, 6.28], [3.59, 4.73, 4.04], [6.4, 10.38, 8.79], [9.43, 1.95, 0.81], [2.09, 9.28, 1.48], [7.56, 1.53, 2.43], [10.08, 10.27, 10.84], [5.29, 7.11, 0.45], [0.32, 4.9, 1.34], [3.98, 1.3, 9.22], [9.15, 6.18, 10.91], [5.99, 1.52, 6.23], [7.3, 10.84, 0.13], [11.01, 8.06, 9.84], [2.59, 1.93, 2.0], [5.3, 2.05, 0.94], [2.44, 9.14, 8.48], [4.64, 9.67, 0.35], [3.88, 7.09, 5.66], [8.6, 0.4, 4.55], [3.76, 4.42, 10.56], [8.28, 8.78, 9.48], [10.23, 1.15, 9.13], [9.37, 9.78, 2.37], [1.73, 2.03, 8.36], [5.56, 3.18, 8.68], [9.42, 7.04, 7.28], [4.13, 5.55, 7.95], [7.51, 8.03, 0.86], [2.93, 0.16, 4.16], [0.35, 3.05, 10.52], [1.99, 2.57, 4.97], [5.52, 7.74, 8.82], [0.95, 7.05, 6.53], [6.04, 10.81, 3.81], [9.46, 8.97, 5.63], [10.58, 2.33, 3.54], [7.64, 3.8, 0.06], [7.04, 5.43, 7.55], [6.2, 5.99, 5.03], [3.85, 0.13, 6.82], [0.04, 4.28, 6.74], [1.7, 4.53, 8.55], [8.06, 3.26, 4.5], [8.81, 10.57, 7.5], [10.94, 7.72, 1.53], [6.03, 5.47, 2.49], [8.73, 7.07, 3.79], [2.88, 6.46, 2.32], [10.08, 1.99, 6.47], [9.1, 5.27, 5.43], [0.19, 10.78, 4.21], [9.47, 4.13, 9.18], [0.33, 5.3, 4.26], [6.33, 5.49, 10.06], [4.97, 2.23, 3.82], [2.83, 7.34, 10.62], [0.36, 0.41, 1.85], [1.75, 10.99, 10.27], [7.5, 1.76, 9.33], [3.71, 3.1, 6.82], [4.83, 8.28, 3.07]], "Zr": [[0.22, 1.11, 10.93], [9.43, 8.3, 0.24], [10.99, 2.92, 8.29], [8.6, 10.99, 9.49], [5.7, 1.14, 8.19], [2.46, 0.17, 8.3], [1.64, 8.95, 10.3], [10.17, 11.03, 6.02]]}}, "density": {"method": "The volume that VASP's r²SCAN+rVV10 gave after the learned potential's quench.", "known_error": "It was 4% from the measured density (root mean square) in 45 oxide glasses and dense films.", "g_per_cm3": 7.62}, "thermal_conductivity": {"method": "Calculated by the harmonic theory of Allen and Feldman, in r²SCAN+rVV10 without spin, by our plane-wave PAW DFT code. That relaxed the cell's atoms again at its volume, to 0.003 eV/Å, and found its force constants by perturbation theory, at 500 eV and Γ. They were interpolated to 4×4×4 wavevectors, with the long-ranged forces of the Born charges. A mode's diffusivity sums its couplings to the others by the heat flux, and we gave that sum's delta function a Gaussian's standard deviation of 1.1 meV, which is four spacings of the lower half of the modes. The modes have Bose–Einstein statistics, and the structure is frozen at every temperature. Anharmonicity, the long free paths of sound waves, any electrons' heat and a film's interfaces are left out.", "known_error": "It usually reads low, and it failed its check on films. For about 55 bulk oxide glasses at room temperature, it gave a median 0.8 of the measured value, and 0.65 to 1.1 for eight in ten. About a quarter of those were measured as diffusivities, which we multiplied by our own heat capacities. For 19 oxide and nitride films the median was 0.8 too, but that range was 0.5 to 1.6, and it predicted the changes between one laboratory's films no better than assuming none. In–Zn and In–Ga–Zn oxides read 0.45 to 0.75, and no oxide of Hf or Zr could be checked. Other temperatures are nearly unchecked, and the cold values can be much lower still, as Si₃N₄'s was at 100 K.", "at_300_k_w_per_m_k": 0.771, "along_x_y_and_z_at_300_k_w_per_m_k": [0.758, 0.794, 0.761], "by_temperature_w_per_m_k": {"100 K": 0.387, "150 K": 0.532, "200 K": 0.64, "250 K": 0.717, "300 K": 0.771, "400 K": 0.837, "500 K": 0.874, "600 K": 0.896}}, "dielectric_response": {"method": "Perturbation theory in r²SCAN+rVV10 by our DFT code, on a shifted 2×2×2 mesh, with the ions' part from the harmonic modes at Γ. One soft mode can dominate that part in a cell.", "known_error": "These weren't themselves checked against measurements. In 356 oxide cells both constants were a median 2% above those of a method in VASP, whose static constant erred by about 25% against measured oxides. That one was 1.6 to 1.8 times too high for five of nine films with much La or Zr, and only 0.4 to 0.6 of the four highest measured constants, those of Nb₂O₅, SrTa₂O₆, LaLuO₃ and a bismuth borate.", "electronic_dielectric_constant": 4.25, "static_dielectric_constant": 20.0, "mean_born_charges_e": {"Hf": 4.84, "La": 4.28, "O": -2.5, "Zr": 5.04}}, "run_times": ["r²SCAN+rVV10 relaxation, perturbation theory with a field and Allen–Feldman sums in our DFT code (99 atoms): 798 s on 16 vCPUs (AMD EPYC)."]}